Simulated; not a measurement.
{"formula": "Sr3MoO6", "space_group": "P2_1/c", "property": "Seebeck coefficient against doping and temperature", "of": {"carriers": "holes"}, "method": {"name": "Boltzmann equation at a constant relaxation time, on HSE06's bands with spin–orbit coupling, as our own script fitted them to its levels and r²SCAN's", "program": "The DFT code and BoltzTraP2 26.3.1", "known_error": "In our only tests with gaps over 1 eV in r²SCAN, on three oxides and TiCoSb, whose gaps reach 2.2 eV, it fell short of all 14 measured coefficients, typically by a third. Our checks add no k-points between the lines that a note describes, so a value can occasionally be off by several times what they show, above all where many bands cross near an edge, as in a supercell."}, "notes": ["Each mass is that of one parabolic band with as many holes and the same conductivity or Seebeck coefficient.", "The values without an axis are for grains of all orientations side by side. In so low a symmetry the axes are the conductivity's principal ones, which are found anew at each doping and temperature.", "While one sign of carrier conducts, the coefficient depends on how the relaxation time changes with energy, and not on its length. The second set of values has scattering in proportion to the density of states, which in doped crystals missed measurements by more, nearly always falling short, and sometimes had the wrong sign.", "Doping only moves the Fermi level in the static crystal's bands, which is crude at 10²¹ per cm³. Phonon drag and polarons are left out, and whether the crystal can be so doped or so heated isn't calculated.", "The remaining notes are on the crystal's structure and ground state.", "The gap in r²SCAN is typically 20 to 30% too narrow, by our tests."], "caution": "Some of these results are doubtful; see the notes after them.", "structure": {"cell": {"a": 5.809, "b": 6.07, "c": 10.154, "beta": 124.84}, "sites": [["Sr", "2a", 0, 0, 0], ["Sr", "4e", 0.2598, 0.0532, 0.7453], ["Mo", "2d", 0.5, 0, 0.5], ["O", "4e", 0.1805, 0.0465, 0.2828], ["O", "4e", 0.2752, 0.6727, 0.0449], ["O", "4e", 0.3989, 0.2369, 0.0646]], "relaxed_in": "r²SCAN", "starting_structure": "a calculated one from the Alexandria database"}, "values": {"net_doping_per_cm3": [1e+18, 1e+19, 1e+20, 1e+21], "seebeck_coefficient_microvolt_per_K": {"300 K": [774, 575, 377, 178], "600 K": [816, 617, 418, 218], "900 K": [843, 645, 446, 247]}, "seebeck_coefficient_with_scattering_by_density_of_states_microvolt_per_K": {"300 K": [753, 555, 357, 165], "600 K": [809, 610, 412, 213], "900 K": [837, 639, 440, 241]}, "seebeck_coefficient_by_axis_microvolt_per_K": {"best conducting": {"300 K": [777, 578, 380, 178], "600 K": [812, 614, 415, 214], "900 K": [837, 638, 440, 240]}, "second": {"300 K": [773, 574, 376, 179], "600 K": [815, 616, 418, 217], "900 K": [841, 642, 444, 244]}, "third": {"300 K": [768, 570, 372, 176], "600 K": [823, 625, 426, 228], "900 K": [862, 663, 465, 268]}}, "conductivity_over_relaxation_time_1e18_per_ohm_m_s": {"300 K": [0.0055, 0.055, 0.54, 5.2], "600 K": [0.0041, 0.041, 0.4, 3.8], "900 K": [0.0031, 0.031, 0.31, 3.0]}, "conductivity_over_relaxation_time_by_axis_1e18_per_ohm_m_s": {"best conducting": {"300 K": [0.0069, 0.069, 0.69, 6.7], "600 K": [0.0051, 0.051, 0.51, 4.8], "900 K": [0.0039, 0.039, 0.38, 3.6]}, "second": {"300 K": [0.0065, 0.064, 0.64, 6.1], "600 K": [0.0048, 0.048, 0.47, 4.5], "900 K": [0.0037, 0.037, 0.36, 3.5]}, "third": {"300 K": [0.0031, 0.031, 0.31, 2.8], "600 K": [0.0023, 0.023, 0.23, 2.2], "900 K": [0.0019, 0.019, 0.19, 1.8]}}, "fermi_level_below_the_valence_band_top_eV": {"300 K": [-0.18, -0.12, -0.06, 0.01], "600 K": [-0.4, -0.28, -0.16, -0.04], "900 K": [-0.64, -0.46, -0.28, -0.1]}, "conductivity_mass_in_electron_masses": {"300 K": [5.1, 5.1, 5.2, 5.4], "600 K": [6.9, 6.9, 7.0, 7.4], "900 K": [9.0, 9.0, 9.0, 9.5]}, "seebeck_mass_in_electron_masses": {"300 K": [8.8, 8.7, 8.7, 7.9], "600 K": [6.1, 6.0, 6.0, 5.6], "900 K": [5.0, 5.0, 5.0, 4.8]}, "highest_power_factor_over_relaxation_time_1e10_W_per_m_K2_s": {"300 K": 16, "600 K": 18, "900 K": 18}, "doping_at_that_power_factor_per_cm3": {"300 K": 1e+21, "600 K": 1e+21, "900 K": 1e+21}, "seebeck_coefficient_at_that_power_factor_microvolt_per_K": {"300 K": 182, "600 K": 218, "900 K": 247}, "gap_of_these_bands_eV": 3.69}, "ground_state": {"method": "r²SCAN", "program": "dft", "energy_above_hull_meV_per_atom": 13, "magnetic_order": "none"}, "notes_on_the_results": {"notes": ["The holes are so heavy that they may hop rather than move in bands, which the calculation assumes.", "The bands are r²SCAN's, corrected by a fit to HSE06's own levels at 38 k-points. Near the edges the fit misses a point that is left out of it by about 2 meV, on average.", "The bands have a gap of 3.69 eV, against a gap of 2.69 eV in r²SCAN with spin–orbit coupling.", "Within 0.3 eV of their top, the valence bands have maxima at the zone-boundary point k = (0, 0.5, 0.5) (one valley, shared by 2 bands), at a point near k = (0.38, 0, −0.15) (2 valleys, 0.21 eV lower), at the zone-boundary point k = (0.5, 0, 0) (one valley, 0.25 eV lower) and at the zone-boundary point k = (0, 0.5, 0) (one valley, 0.30 eV lower). Here k is in the reciprocal axes of the conventional cell. Valleys with a barrier of under 15 meV between them count as one. Where two bands cross, the interpolation can make the crossing look like a valley.", "The sums count the calculated bands' states within 1.2 eV of the band edges, with BoltzTraP2's limit on the Fermi function's argument (fd._FD_XMAX) set to 60. For the second set, our script finds the mean squared velocity at each energy in bins of 0.005 meV, on up to eight randomly shifted k-meshes.", "BoltzTraP2 interpolated the bands from 1,163 k-points that symmetry leaves distinct, and misses further points near the edges by about 1 meV. The crystal's lattice planes lie up to 8.3 Å apart, so each k-point near a band edge was put on a line of 16 across the zone, at right angles to those planes. As a check, the sums were repeated with lines of half as many, and with a Fourier series that is smoother from one line to the next, each time with other random shifts. That changes the given tables of Seebeck coefficients and conductivities by 1% or less, with a coefficient's size taken as at least 86 μV/K and at most 500.", "The highest power factor is sought among the dopings of 10¹⁷ to 10²¹ per cm³ that give the coefficient the carriers' own sign, and leave the Fermi level within 0.5 eV of the gap. At 600 and 900 K it is still rising at one of those limits.", "The remaining notes are on the crystal's structure and ground state.", "The crystal lies 13 meV per atom above another structure of this formula, one built by analogy with a form of Sr₃WO₆, in space group P1."]}, "run_times": {"this_property": ["r²SCAN+SOC single point with band energies, 16 runs (20 atoms, 36 k-points): from 18 s (bands at 8 k-points) to 3.9 min (bands at 89 k-points) on 16 vCPUs, summing to 24 min.", "Gaussian-process model of a hybrid's correction to the bands, 3 runs: 2 to 3 s each on 4 vCPUs (Intel Xeon), summing to 8 s.", "HSE06+SOC single point with band energies, 3 runs (20 atoms, 18 k-points, light settings): from 2.0 min to 2.3 min (both of those: bands at 9 k-points) on 32 vCPUs (AMD EPYC), summing to 6.3 min.", "BoltzTraP2, band interpolation and Boltzmann transport, 3 runs (20 atoms, 23 bands): from 28 s (591 irreducible k-points) to 38 s (1,163 irreducible k-points) on 4 vCPUs (AMD EPYC), summing to 1.7 min.", "BoltzTraP2, band interpolation and search for valleys (20 atoms, 23 bands, 189 irreducible k-points): 2 s on 4 vCPUs (AMD EPYC).", "Together these used 10 vCPU-hours."]}}